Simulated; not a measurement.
{"formula": "Hf3Ga2Al4", "space_group": "C2/m", "property": "orbital make-up of the electronic states", "method": {"name": "r²SCAN, with Löwdin's projections of the states", "program": "our DFT code", "known_error": "In our tests on 61 crystals, our DFT code and VASP agreed within 0.05 eV on a centre and 1 point on a share nine times in ten, but another choice of orbitals often changes a share by 10 to 60% of itself, and typically moves a centre by 0.1 eV, or by 0.3 for an early metal's d and 0.7 for a metal's p."}, "notes": ["Our DFT code projects the states on free atoms' orbitals, made orthogonal by Löwdin's method, and our own script averages over energy, so counts and shares are approximate.", "A shell's centre is the mean energy of the middle 80% of its filled states, over all its element's atoms, and its marks are the means around their 10% and 90% points. Its count includes its share of the bonds, so a formally empty shell has one too.", "Energies are from the Fermi level, and states are counted down to −17 eV. A shell may have gaps between its marks, so its centre is a mean and needn't be a level. Weight in a distant band can pull a mark far out, and the centre too.", "Densities of states are of both spins, and are converged to about 5%, except beside narrow peaks and in dips. Those at the Fermi level are averaged over about 0.1 eV, so beside a steep edge they take in its tail.", "The rest of the states lies in shells that aren't named, such as most elements' outer s, or in no orbital, as between the atoms. Most metals' empty p shells aren't projected on, so their neighbours' counts and shares take in part of that weight.", "These states are calculated without spin–orbit coupling, which would split Hf 5d."], "values": {"filled_shells": {"Hf 5d": {"electrons_per_atom": 3.2, "centre_eV": -2.15, "lower_mark_eV": -5.8, "upper_mark_eV": -0.5}, "Ga 4s": {"electrons_per_atom": 1.0, "centre_eV": -6.96, "lower_mark_eV": -9.6, "upper_mark_eV": -2.9}, "Ga 4p": {"electrons_per_atom": 2.3, "centre_eV": -3.28, "lower_mark_eV": -7.2, "upper_mark_eV": -0.8}, "Al 3p": {"electrons_per_atom": 2.1, "centre_eV": -3.54, "lower_mark_eV": -8.1, "upper_mark_eV": -1.0}}, "states_at_the_fermi_level_per_eV_per_atom": 0.24, "mean_states_per_eV_per_atom_in_ranges_from_the_fermi_level": {"−1.5 to 0 eV": 0.55, "−0.3 to 0 eV": 0.28, "0 to 0.3 eV": 0.26, "0 to 1.5 eV": 0.35}, "shares_at_the_fermi_level_percent": {"Hf 5d": 62, "Al 3p": 18, "Ga 4p": 13, "Ga 4s": 1, "the rest": 7}, "states_at_the_fermi_level_per_eV_per_atom_of_its_element": {"Hf 5d": 0.44, "Ga 4s": 0.007, "Ga 4p": 0.14, "Al 3p": 0.095}}, "structure": {"cell": {"a": 13.822, "b": 4.137, "c": 6.106, "beta": 114.86}, "sites": [["Hf", "2a", 0, 0, 0], ["Hf", "4i", 0.1281, 0, 0.5501], ["Ga", "4i", 0.3544, 0, 0.7549], ["Al", "4i", 0.2243, 0, 0.1109], ["Al", "4i", 0.4532, 0, 0.2557]], "relaxed_in": "r²SCAN", "starting_structure": "a calculated one from the Alexandria database"}, "ground_state": {"method": "r²SCAN", "program": "our DFT code", "energy_above_hull_meV_per_atom": 105, "magnetic_order": "none"}, "notes_on_the_results": {"notes": ["Within 1.5 eV of the Fermi level the density of states, per eV and atom and averaged over about 0.1 eV, is highest (0.82) at −1.10 eV. It stays above half of that from −2.73 to −0.33 eV, which reaches beyond those 1.5 eV. Within 1.5 eV of the Fermi level it is lowest (0.23) at +0.05 eV."]}, "run_times": {"this_property": ["Our DFT code, r²SCAN single point with density of states (9 atoms, 567 k-points, 3,468-point k-mesh for the density of states): 29 s on 16 vCPUs (AMD EPYC)."]}}